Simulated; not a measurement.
{"formula": "Fe3Sn", "space_group": "P6_3/mmc", "property": "orbital make-up of the electronic states", "method": {"name": "r²SCAN, with Löwdin's projections of the states", "program": "our DFT code", "known_error": "In our tests on 61 crystals, our DFT code and VASP agreed within 0.05 eV on a centre and 1 point on a share nine times in ten, but another choice of orbitals often changes a share by 10 to 60% of itself, and typically moves a centre by 0.1 eV, or by 0.3 for an early metal's d and 0.7 for a metal's p."}, "notes": ["Our DFT code projects the states on free atoms' orbitals, made orthogonal by Löwdin's method, and our own script averages over energy, so counts and shares are approximate.", "A shell's centre is the mean energy of the middle 80% of its filled states, over all its element's atoms, and its marks are the means around their 10% and 90% points. Its count includes its share of the bonds, so a formally empty shell has one too.", "Energies are from the Fermi level, and states are counted down to −12 eV, or −17 for Sn 5s and Sn 5p. A shell may have gaps between its marks, so its centre is a mean and needn't be a level. Weight in a distant band can pull a mark far out, and the centre too.", "Densities of states are of both spins, and are converged to about 5%, except beside narrow peaks and in dips. Those at the Fermi level are averaged over about 0.1 eV, so beside a steep edge they take in its tail.", "The rest of the states lies in shells that aren't named, such as most elements' outer s, or in no orbital, as between the atoms. Most metals' empty p shells aren't projected on, so their neighbours' counts and shares take in part of that weight.", "These states are calculated without spin–orbit coupling, which would split Sn 5p.", "The remaining notes are on the crystal's structure and ground state.", "r²SCAN puts the magnetic metals Cr, Fe and Co too low in energy beside many of their compounds, so one that has been made can seem unstable, most of all where that element is among its competing phases. r²SCAN puts grey tin, the reference for Sn, about 0.1 eV per atom too far below white tin, the metal (against the real difference in Mehl et al., arXiv:2010.07168). So a metal's formation energy can be about 0.1 eV too high for each Sn atom, as our fit to measured intermetallics also finds, with a wide scatter. That changes its energy above the hull only where elemental Sn is a competing phase.", "r²SCAN can give a metal moments that are too large, or that the real one lacks, and can choose the wrong order."], "structure": {"cell": {"a": 5.493, "c": 4.342}, "sites": [["Fe", "6h", 0.8495, 0.699, 0.25], ["Sn", "2c", "1/3", "2/3", 0.25]], "relaxed_in": "r²SCAN", "starting_structure": "a measured one from the Crystallography Open Database"}, "values": {"filled_shells": {"Fe 3d": {"electrons_per_atom": 6.8, "centre_eV": -2.73, "lower_mark_eV": -4.7, "upper_mark_eV": -0.9}, "Sn 5s": {"electrons_per_atom": 1.5, "centre_eV": -8.46, "lower_mark_eV": -10.5, "upper_mark_eV": -3.4}, "Sn 5p": {"electrons_per_atom": 3.3, "centre_eV": -3.96, "lower_mark_eV": -6.7, "upper_mark_eV": -1.0}}, "states_at_the_fermi_level_per_eV_per_atom": 0.56, "mean_states_per_eV_per_atom_in_ranges_from_the_fermi_level": {"−1.5 to 0 eV": 0.81, "−0.3 to 0 eV": 0.46, "0 to 0.3 eV": 0.55, "0 to 1.5 eV": 0.68}, "shares_at_the_fermi_level_percent": {"Fe 3d": 74, "Sn 5p": 16, "Sn 5s": 2, "the rest": 7}, "states_at_the_fermi_level_per_eV_per_atom_of_its_element": {"Fe 3d": 0.56, "Sn 5s": 0.047, "Sn 5p": 0.36}}, "ground_state": {"method": "r²SCAN", "program": "our DFT code", "energy_above_hull_meV_per_atom": 64, "magnetic_order": "ferromagnetic"}, "notes_on_the_results": {"notes": ["Within 1.5 eV of the Fermi level the density of states, per eV and atom and averaged over about 0.1 eV, is highest (1.44) at the upper end of that range. Within 1.5 eV of the Fermi level it is lowest (0.41) at +0.55 eV."]}, "run_times": {"this_property": ["Our DFT code, r²SCAN single point with density of states (8 atoms, 8×8×8 k-mesh, 2,940-point k-mesh for the density of states, spin-polarised): 21 s on 16 vCPUs (AMD EPYC)."]}}